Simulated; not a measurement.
{"formula": "MgBeSn2P4", "space_group": "I-4", "property": "point defect", "of": {"defect": "Li on Mg's site"}, "method": {"name": "DD-RSH-CAM supercell at one k-point, with the atoms held where r²SCAN left them after a search in PBEsol, and corrected for its size", "program": "VASP 6.6.1, with our DFT code for the band gap and the permittivities, and pydefect 0.10.1 for the correction", "known_error": "Four deep acceptors' levels were 0.4 to 1.2 eV deeper than measured."}, "notes": ["Charges from +1 to −1 were calculated, in a supercell of 48 atoms whose images lie 10.5 Å apart. There, at one mean-value k-point, away from Γ, VASP relaxed seven defect structures with PBEsol, and then, with r²SCAN, the best at each charge that the defect held. A relaxation stops, often at its first step in the second functional, once it is predicted to gain under 4 meV more in the first or 8 meV in the second, and that gain is counted. One that runs out of steps may have up to 50 meV left. The size correction (after Kumagai and Oba) uses a static permittivity of 11.4 to 11.7 by axis.", "Only the nearest neighbours are listed, so longer bonds may be left out.", "The remaining notes are on the crystal's structure and ground state.", "The gap in r²SCAN is typically 20 to 30% too narrow, by our tests."], "caution": "Some of these results are doubtful; see the notes after them.", "structure": {"cell": {"a": 5.613, "c": 11.34}, "sites": [["Mg", "2a", 0, 0, 0], ["Be", "2c", 0, 0.5, 0.25], ["Sn", "2b", 0, 0, 0.5], ["Sn", "2d", 0, 0.5, 0.75], ["P", "8g", 0.2251, 0.2739, 0.1346]], "relaxed_in": "r²SCAN", "starting_structure": "a calculated one from the Open Quantum Materials Database"}, "values": {"host_band_gap_eV": 1.98, "stable_charges": [0, -1], "transition_levels": [{"charges": "0/-1", "above_valence_band_eV": null, "below_conduction_band_eV": null}]}, "ground_state": {"method": "r²SCAN", "program": "our DFT code", "energy_above_hull_meV_per_atom": 30, "magnetic_order": "none"}, "notes_on_the_results": {"notes": ["VASP then ran DD-RSH-CAM on two of the defect's structures and on the perfect cell, with the atoms held. Those are the states that were stable in r²SCAN or might become so, and the hybrid hasn't tested any other charge. The valence-band top is the perfect cell's highest level, moved by r²SCAN's step from its k-point to the true top, and the gap of 2.0 eV is DD-RSH-CAM's by our DFT code. These values leave out spin–orbit coupling, which narrows the ground state's gap by 0.02 eV. DD-RSH-CAM's share of exact exchange falls from 100% at short range to 11% at long range, which is the inverse of the crystal's electronic permittivity, and is half way between at 0.4 Å.", "A carrier is widely spread in the hybrid. In so small a cell its exchange with itself and the size correction then make its level too deep, so that isn't settled. In our tests such acceptors came out 0.15 to 0.35 eV deeper than measured.", "As the Fermi level rises through the gap, the defect's charge goes from 0 to −1. (0/−1) isn't settled, and came out 0.25 eV above the valence-band top and 1.74 eV below the conduction-band bottom. No positive state was found to be stable in the gap.", "Counting from the valence-band top, the study from r²SCAN's energies, in HSE06's gap of 1.9 eV, has (0/−1) shallow, about 0.054 eV from the valence-band top by a hydrogen-like model.", "At a charge of −1, it has 4 P at 2.42 Å, where Mg had 4 P at 2.51 Å. At a charge of 0, with one unpaired electron and 48% of the atoms' spin on two P, it has 4 P at 2.42 to 2.51 Å, where Mg had 4 P at 2.51 Å.", "At a charge of 0 a carrier has a wide orbital, which in so small a cell gains up to 0.20 eV too much by exchange with itself, so it may be bound that much less."]}, "run_times": {"this_property": ["Our DFT code, r²SCAN DFPT permittivity and Born charges with their ground state (8 atoms, 75 k-points, further k-points of its own for the field's response): 16 s on 16 vCPUs (AMD EPYC).", "Our DFT code, RPA@r²SCAN dielectric matrix at one q-point with its ground state (8 atoms, 4 k-points, 745 empty bands, 150 eV screening cutoff): 9 s on 16 vCPUs (AMD EPYC).", "Our DFT code, DD-RSH-CAM single point (8 atoms, 75 k-points): 42 s on 16 vCPUs (AMD EPYC).", "Our DFT code, DD-RSH-CAM's screened stand-in single point with band energies (8 atoms, 75 k-points, bands at 3 k-points): 45 s on 16 vCPUs (Intel Xeon 6975P-C).", "Our DFT code, r²SCAN single point (8 atoms, 4×4×4 k-mesh): 4 s on 4 vCPUs (AMD EPYC).", "Our DFT code, HSE06 single point with band energies (8 atoms, 75 k-points, bands at 3 k-points): 85 s on 16 vCPUs (Intel Xeon).", "Our DFT code, r²SCAN single point with band energies (8 atoms, 5×5×5 k-mesh, bands at 4 k-points): 6 s on 4 vCPUs (Intel Xeon 6975P-C).", "Our DFT code, r²SCAN DFPT Γ-point phonons, permittivity and Born charges with their ground state (8 atoms, 75 k-points, further k-points of its own for the field's response): 62 s on 4 vCPUs (Intel Xeon Platinum 8488C).", "pydefect, finite-size charge corrections, 8 runs: 2 s each on 4 vCPUs, summing to 16 s.", "Its runs, timed or not, include those on the perfect crystal, and the semilocal search for the defect's structures."]}}